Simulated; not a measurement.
{"formula": "Pd2Au8Zn", "space_group": "C2/m", "property": "plasma frequency and Fermi velocity", "method": {"name": "r²SCAN", "program": "The DFT code and BoltzTraP2 26.3.1", "known_error": "In our tests on 28 metals, its plasma frequencies missed the measured ones by 13% in the median and were mostly too high, most of all in the magnets Fe and FeSn, at 1.7 and 2.6 times the measured."}, "notes": ["The sums over the Fermi surface are at 300 K, without spin–orbit coupling. The plasma frequency is Drude's, unscreened. All electrons are taken to have one mean free path λ, which isn't calculated. Correlations that make electrons heavier are left out."], "caution": "Some of these results are doubtful; see the notes after them.", "structure": {"cell": {"a": 14.488, "b": 4.106, "c": 6.424, "beta": 106.16}, "sites": [["Pd", "4i", 0.2744, 0, 0.364], ["Au", "4i", 0.0927, 0, 0.4476], ["Au", "4i", 0.1798, 0, 0.9107], ["Au", "4i", 0.3627, 0, 0.8157], ["Au", "4i", 0.4549, 0, 0.268], ["Zn", "2a", 0, 0, 0]], "relaxed_in": "r²SCAN", "starting_structure": "a calculated one from the Alexandria database"}, "values": {"plasma_frequency_eV": 6.87, "rms_fermi_velocity_1e5_m_per_s": 9.77, "resistivity_times_mean_free_path_1e-16_ohm_m2": 10.5, "lowest_plasma_frequency_eV": 6.64, "highest_plasma_frequency_eV": 7.05, "resistivity_times_mean_free_path_along_best_axis_1e-16_ohm_m2": 10.0, "resistivity_times_mean_free_path_along_worst_axis_1e-16_ohm_m2": 11.1}, "ground_state": {"method": "r²SCAN", "program": "dft", "energy_above_hull_meV_per_atom": 36, "magnetic_order": "none"}, "notes_on_the_results": {"notes": ["The plasma frequency is 7.05 eV along b, 6.91 at 32° from [101] and 6.64 at 11° from [10−1], with a root mean square of 6.87. On their own k-mesh, these sums have 0.32 states per eV and atom at the Fermi level.", "The resistivity times λ is 10.0 × 10⁻¹⁶ Ω m² along b, 10.5 at 9° from the normal to the ab plane and 11.1 at 9° from a, with a harmonic mean of 10.5.", "A check of the slopes at some points suggests that the interpolation makes the plasma frequency about 4% too low."]}, "run_times": {"this_property": ["r²SCAN single point with band energies, 17 runs (11 atoms, 240 k-points): from 14 s (bands at 121 k-points) to 42 s (bands at 1,027 k-points) on 16 vCPUs (AMD EPYC), summing to 8.7 min.", "BoltzTraP2, band interpolation and Boltzmann transport, 4 runs (11 atoms, 5 bands): from 12 s (121 irreducible k-points) to 38 s (2,577 irreducible k-points) on 4 vCPUs (AMD EPYC), summing to 77 s.", "BoltzTraP2, band interpolation and Boltzmann transport (11 atoms, 5 bands, 7,192 irreducible k-points): 2.8 min on 32 vCPUs (AMD EPYC).", "Together these used 3.9 vCPU-hours."]}}